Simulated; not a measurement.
{"formula": "Cu2SnCl6", "space_group": "R3", "property": "spin–orbit splittings at the band edges", "method": {"name": "r²SCAN with spin–orbit coupling", "program": "dft", "known_error": "In our tests on 11 semiconductors with no atom heavier than tellurium, r²SCAN's split-off energies were typically 5% under the measured ones (in Carrier and Wei, arXiv:cond-mat/0403409), while its gaps are usually too narrow, and its spin splittings have had only one test against measurement (Sakano et al., arXiv:1205.3005)."}, "notes": ["The bands, and so the gap, were made self-consistent with spin–orbit coupling, with no atom moved.", "Coordinates of k are in the reciprocal axes of the conventional cell.", "The remaining notes are on the crystal's structure and ground state.", "r²SCAN+rVV10 puts Cu's and Ag's filled d levels too high, so such a compound's gap is typically 1 to 2 eV too narrow, and can close."], "caution": "Some of these results are doubtful; see the notes after them.", "structure": {"cell": {"a": 6.345, "c": 17.567}, "sites": [["Cu", "3a", 0, 0, 0], ["Cu", "3a", 0, 0, 0.1516], ["Sn", "3a", 0, 0, 0.4085], ["Cl", "9b", 0.0088, 0.6883, 0.3255], ["Cl", "9b", 0.0131, 0.3259, 0.4897]], "relaxed_in": "r²SCAN+rVV10", "starting_structure": "a guess, made by putting other elements into another crystal's structure, and relaxing or resizing it with learned potentials"}, "values": {"r²SCAN_gap_without_the_coupling_eV": 1.01, "r²SCAN_gap_with_the_coupling_eV": 0.95, "valence_top_at": "near k = (0, 0, 0.5)", "conduction_bottom_at": "Γ", "valence_spin_splitting_meV": 18, "valence_spin_splitting_coefficient_α_eV_Å": 0.06, "conduction_spin_splitting_meV": 0, "conduction_spin_splitting_coefficient_α_eV_Å": "under 0.05"}, "ground_state": {"method": "r²SCAN+rVV10", "program": "dft", "energy_above_hull_meV_per_atom": 0, "magnetic_order": "none"}, "notes_on_the_results": {"notes": ["r²SCAN's gap with the coupling, 0.95 eV, is well under HSE06's with spin–orbit coupling, 2.11, which can make the spin splittings many times too large.", "Without the coupling, neither edge is a threefold level that lies clear of the other bands, so no split-off energy is given.", "Spins at the valence edge: the band's two branches lie 18 meV apart. The edge lies 0.179 Å⁻¹ from Γ, where time reversal makes them meet, and 7.5 meV higher than the band there. Near Γ they part by 2αk, with a linear coefficient α of 0.06 eV Å along [0 0 1] and next to nothing across it. The spins keep mostly to one axis, along [0 0 1]. Their component along it makes up 100% of their squared length, with each direction of k weighted by its splitting squared. But the spin–orbit field that splits the branches keeps less to one axis than the spins do, since they follow it more fully along some axes than along others. The field's share, which is the largest α² over the sum of α² along α's three principal axes, is 97%, and counts as the overall share. Rashba's pattern makes up 0% of the spins' squared length, with the same weights.", "Spins at the conduction edge: the band's two branches lie within 1 meV of each other. Near Γ they have no splitting that is linear in k, or one with a coefficient under 0.05 eV Å. The fit gives about 0.010, which is too small to be resolved here.", "The remaining notes are on the crystal's structure and ground state.", "Learned potentials relaxed some other structures of this formula and put them higher, and DFT didn't calculate them, so one may still be lower."]}, "run_times": {"this_property": ["r²SCAN single point, 2 runs (9 atoms): 8 s (4×4×4 k-mesh) and 16 s (6×6×6 k-mesh) on 4 vCPUs (Intel Xeon).", "r²SCAN single point with band energies, 2 runs (9 atoms, 4×4×4 k-mesh): 10 s (bands at 10 k-points) and 27 s (bands at 69 k-points) on 4 vCPUs (Intel Xeon).", "r²SCAN+SOC single point with band energies (9 atoms, 4×4×4 k-mesh, with a search for the band edges over many further k-points): 22 s on 16 vCPUs (Intel Xeon).", "Together these used 9.9 vCPU-minutes."]}}